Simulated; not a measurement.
{"formula": "KLiCdS2", "space_group": "P3m1", "property": "spin–orbit splittings at the band edges", "method": {"name": "r²SCAN with spin–orbit coupling", "program": "dft", "known_error": "In our tests on 11 semiconductors with no atom heavier than tellurium, r²SCAN's split-off energies were typically 5% under the measured ones (in Carrier and Wei, arXiv:cond-mat/0403409), while its gaps are usually too narrow, and its spin splittings have had only one test against measurement (Sakano et al., arXiv:1205.3005)."}, "notes": ["The bands, and so the gap, were made self-consistent with spin–orbit coupling, with no atom moved.", "The remaining notes are on the crystal's structure and ground state.", "The gap in r²SCAN is typically 20 to 30% too narrow, by our tests."], "caution": "The crystal's structure or ground state is in some doubt; see the notes after the results.", "values": {"r²SCAN_gap_without_the_coupling_eV": 2.13, "r²SCAN_gap_with_the_coupling_eV": 2.11, "valence_top_at": "Γ", "conduction_bottom_at": "Γ", "valence_spin_splitting_meV": 0, "valence_spin_splitting_coefficient_α_eV_Å": "under 0.05", "conduction_spin_splitting_meV": 0, "conduction_spin_splitting_coefficient_α_eV_Å": "under 0.05"}, "structure": {"cell": {"a": 4.193, "c": 7.648}, "sites": [["K", "1a", 0, 0, 0], ["Li", "1b", "1/3", "2/3", 0.336], ["Cd", "1c", "2/3", "1/3", 0.5939], ["S", "1b", "1/3", "2/3", 0.7133], ["S", "1c", "2/3", "1/3", 0.2671]], "relaxed_in": "r²SCAN", "starting_structure": "a guess, made by putting other elements into another crystal's structure, and relaxing or resizing it with learned potentials"}, "ground_state": {"method": "r²SCAN", "program": "dft", "energy_above_hull_meV_per_atom": 10, "magnetic_order": "none"}, "notes_on_the_results": {"notes": ["Without the coupling, the valence edge at Γ has three levels within 260 meV. With it, the second pair of levels there lies 48 meV lower than the first, and the third 286 meV lower. The closest fit to one threefold level has a split-off energy of 65 meV. That doesn't count as a value, since unrelated levels can fit an energy so far under their spread by chance.", "Without the coupling, the conduction edge isn't a threefold level that lies clear of the other bands, so it gets no split-off energy.", "Spins at the valence edge: the band's two branches lie within 1 meV of each other. Near Γ they have no splitting that is linear in k, or one with a coefficient under 0.05 eV Å. The fit gives about 0.012, which is too small to be resolved here.", "Spins at the conduction edge: the band's two branches lie within 1 meV of each other. Near Γ they have no splitting that is linear in k, or one with a coefficient under 0.05 eV Å. The fit gives about 0.029, which is too small to be resolved here.", "The remaining notes are on the crystal's structure and ground state.", "The crystal lies 10 meV per atom above another structure of this formula, one from our own calculations in space group P2/m."]}, "run_times": {"this_property": ["r²SCAN+SOC single point with band energies (5 atoms, 108 k-points, with a search for the band edges over many further k-points): 4 s on 16 vCPUs (AMD EPYC)."]}}